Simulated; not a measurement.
{"material": "amorphous SiO₂/largely crystalline HfO₂ with an oxide layer of 50% Ga and 50% Nb", "family": "dipole layers between amorphous silica and largely crystalline hafnia", "design": {"dopant": "Ga", "codopant": "Nb", "share": 50}, "added_cations_1e14_per_cm2": {"Ga": 3.63, "Nb": 3.63}, "method": "Learned potentials made this structure. NEP89 quenched the two films, and PET-MAD relaxed them, and then, with every mass set to 25 u, melted the middle of the stack at 5000 K, held it at 3200 K for 4.5 ps, cooled it to 1400 K in 9 ps and then to 100 K, and relaxed it. r²SCAN at 500 eV (PAW, Γ point, dipole correction) then relaxed it for up to 12 steps, towards 0.12 eV/Å. Atoms tagged 0 stayed where the potentials put them, and those tagged 2 moved as one body. The undoped stacks' and crystalline oxides' values were calculated beforehand in the DFT code, with the same PAW files. A threshold shift is the vacuum step of a blank, which is the same stack with a layer of HfO₂, less this stack's.", "check_against_measurements": "This method missed its check: for six elements, differences between mean shifts were 0.32 V off, where 0.25 was allowed and predicting no change gives 0.44. That supports a large change's direction, and not its size. The other quantities are unchecked. No measured shift was compared for Ga. No measured shift was compared for Nb.", "limits": "There is no silicon channel, gate metal or fixed charge, and the layer was put at the interface by hand. The potentials have no explicit long-range electrostatics. PET-MAD's energies favour large dipoles more than r²SCAN's do, so it probably exaggerates differences between layers. The slab's free faces can set its gap. The melt's height is fixed by an assumed volume for each oxide, which the added thickness mostly repeats.", "note": "This is one small glass. Its step scatters from glass to glass by 0.6 to 1.2 V, depending on the layer, so only the mean of many is a prediction. A state's shares are as the DFT code divides it among the atoms, and another division would give other shares.", "zero_of_the_shifts": "The blank only adds HfO₂ to HfO₂, which should shift nothing, yet its vacuum step lies 0.26 ± 0.05 V from that of the stack with no layer, for an unknown cause. So the zero of these shifts is unsure by about that much, and those from the blank were mostly more negative than the measured ones. This layer's mean shift is negative from the blank and positive from the stack with no layer, so the calculation doesn't show which way it moves a threshold.", "threshold_shift_of_all_cells_V": {"mean": -0.053, "standard_error": 0.07, "cells": 127, "mean_from_the_stack_with_no_layer": 0.209}, "r2SCAN": {"vacuum_step_hafnia_less_silica_eV": 0.046, "slab_gap_eV": 3.421, "highest_filled_state_shares": {"O": 0.94, "Si": 0.0, "Hf": 0.05, "Ga": 0.0, "Nb": 0.0}, "lowest_empty_state_shares": {"O": 0.32, "Si": 0.0, "Hf": 0.05, "Ga": 0.01, "Nb": 0.62}, "threshold_shift_V": -0.501, "largest_force_left_eV_per_angstrom": 0.072, "dopants": {"Ga": {"effective_coordination_number": 3.95, "oxygen_bond_angstrom": 1.87, "share_of_its_oxygens_on_Si": 0.2, "share_of_its_oxygens_on_Hf": 0.8}, "Nb": {"effective_coordination_number": 4.37, "oxygen_bond_angstrom": 1.899, "share_of_its_oxygens_on_Si": 0.18, "share_of_its_oxygens_on_Hf": 0.71}}, "Si_O_Si_bridges": 43, "oxygens_on_one_Si": 10, "O_O_bonds": 0}, "structure_from_the_learned_potentials": {"cell_angstrom": [10.5, 10.5, 30.0], "elements": "O O Si Si Si O O O Si O O Si O O Si O Si O Si Si O O O O O Si O Si O O O O Si O Si Si O O Si O O O O Si O O O O O O Si O O Si O O O O O O Si O Si O Si Si O O O Si Si O O O O O O O Hf O O Hf O Hf O Hf Hf O Hf O Hf Hf O O Hf O O O Hf O O O O O O Hf O O Hf O O Hf O O Hf O Hf O Hf O Hf Hf Hf O Hf O Hf O O O Hf O O O O O O O O O Hf O O Hf O Ga O O O O Nb Nb O Ga O O Ga O O O O Nb O O Nb O O Ga", "tags": "111000111001100110111010000111100000001000100111101011110011111010111000221111211121221112211211222122211221112111112111122122111212121122111112111111111111111111111111", "positions_angstrom": [[4.374, 6.784, 12.111], [9.983, 0.633, 10.926], [0.746, 6.504, 11.335], [5.177, 0.056, 7.229], [10.236, 8.836, 7.615], [8.065, 0.122, 8.929], [1.332, 0.472, 12.955], [3.588, 9.152, 13.062], [5.656, 3.789, 12.556], [1.141, 4.42, 8.009], [4.697, 5.555, 6.049], [0.109, 4.009, 13.139], [6.894, 2.859, 13.066], [2.021, 5.082, 5.644], [1.091, 3.98, 6.443], [1.871, 7.574, 11.792], [5.79, 6.707, 12.879], [6.965, 6.523, 7.192], [9.155, 10.115, 10.021], [4.584, 4.128, 9.6], [0.98, 6.227, 9.761], [5.476, 10.496, 8.792], [8.05, 6.826, 9.585], [4.266, 1.364, 6.83], [8.49, 2.088, 7.2], [3.159, 6.142, 6.175], [2.283, 10.496, 5.859], [4.835, 10.106, 10.256], [0.92, 1.599, 16.69], [3.87, 2.748, 9.183], [5.467, 3.917, 10.956], [9.384, 10.019, 6.819], [2.674, 8.983, 6.373], [4.204, 9.258, 6.95], [2.622, 1.268, 6.843], [8.585, 3.684, 6.856], [8.774, 4.814, 8.036], [2.877, 6.382, 7.762], [2.81, 1.658, 9.742], [6.706, 0.15, 6.623], [2.934, 7.616, 5.491], [1.292, 8.655, 7.204], [1.641, 2.111, 10.743], [8.154, 0.487, 7.35], [1.854, 2.555, 6.264], [8.344, 9.121, 11.001], [3.261, 5.042, 9.858], [4.208, 3.447, 13.234], [2.019, 9.12, 15.718], [9.471, 7.399, 7.423], [7.986, 3.29, 14.224], [7.084, 4.106, 6.265], [7.022, 7.308, 11.955], [0.645, 1.355, 11.809], [5.936, 10.217, 11.418], [6.113, 5.194, 13.219], [10.009, 3.853, 6.01], [5.543, 4.683, 8.412], [9.999, 10.136, 15.784], [9.734, 7.016, 11.6], [8.33, 7.512, 11.002], [8.641, 1.922, 14.83], [3.412, 8.091, 11.843], [2.164, 1.002, 8.402], [7.262, 3.782, 17.097], [2.068, 5.464, 8.825], [10.341, 2.611, 12.428], [3.677, 0.661, 10.629], [3.483, 0.664, 15.339], [8.352, 6.4, 8.055], [6.032, 5.204, 6.939], [10.206, 9.215, 9.196], [9.46, 3.333, 22.865], [1.954, 10.193, 22.246], [5.367, 3.702, 19.853], [5.196, 6.417, 18.884], [5.105, 9.187, 19.805], [7.222, 7.765, 18.665], [3.396, 8.594, 22.694], [2.216, 0.048, 18.58], [7.859, 4.437, 20.883], [2.836, 1.614, 17.178], [10.038, 8.677, 24.509], [6.012, 3.796, 21.726], [1.984, 1.598, 24.171], [3.165, 1.557, 22.508], [0.679, 9.575, 17.363], [5.143, 5.779, 21.662], [9.125, 4.491, 19.361], [4.214, 3.375, 22.661], [8.771, 1.414, 22.66], [5.492, 1.777, 19.087], [9.999, 0.109, 18.754], [6.895, 4.75, 23.405], [6.05, 10.445, 21.551], [8.33, 9.611, 13.733], [9.851, 7.027, 22.624], [7.297, 7.74, 24.436], [6.022, 6.614, 23.484], [4.654, 0.644, 17.628], [9.965, 10.168, 22.369], [1.589, 3.549, 22.371], [2.065, 8.645, 24.325], [6.842, 1.988, 22.046], [2.075, 8.058, 18.226], [0.711, 6.92, 24.084], [1.808, 6.809, 22.386], [2.672, 5.176, 20.497], [8.209, 9.612, 18.863], [3.136, 5.987, 14.738], [1.977, 5.024, 24.394], [6.478, 9.437, 13.131], [1.964, 1.652, 20.807], [0.664, 6.951, 15.999], [0.506, 0.18, 20.601], [5.818, 3.178, 17.503], [8.804, 5.237, 22.626], [0.257, 8.624, 20.351], [4.315, 4.673, 18.225], [9.128, 4.347, 13.714], [1.166, 6.942, 20.303], [3.108, 5.17, 22.685], [0.596, 3.382, 24.065], [9.622, 8.359, 17.692], [8.467, 8.536, 23.031], [9.98, 1.417, 24.353], [2.683, 7.206, 16.388], [10.453, 5.049, 20.882], [9.69, 1.63, 20.915], [7.464, 10.33, 23.029], [6.096, 7.447, 20.444], [10.001, 5.208, 24.406], [2.726, 5.634, 17.569], [5.481, 8.385, 22.247], [7.502, 6.857, 21.983], [2.908, 8.149, 20.737], [4.026, 6.76, 23.746], [4.392, 0.018, 22.932], [4.587, 1.241, 20.756], [7.613, 9.06, 20.8], [1.556, 3.539, 20.285], [6.158, 0.033, 14.752], [4.767, 8.332, 16.637], [0.772, 10.267, 23.959], [0.202, 3.312, 18.848], [10.204, 2.87, 17.087], [7.874, 6.998, 16.124], [0.812, 5.14, 12.221], [7.471, 10.115, 16.984], [1.251, 3.752, 14.293], [6.236, 7.03, 17.123], [9.635, 6.47, 16.877], [5.846, 7.777, 14.065], [3.35, 9.152, 19.228], [4.024, 8.679, 10.431], [10.15, 6.153, 18.742], [2.438, 10.139, 14.157], [3.109, 2.948, 18.691], [7.03, 0.706, 19.587], [5.287, 5.568, 16.549], [8.415, 2.782, 17.725], [3.055, 4.183, 14.571], [7.27, 3.965, 15.496], [3.434, 3.371, 16.144], [8.327, 0.088, 15.338], [7.641, 5.158, 17.94], [9.948, 4.609, 16.513], [4.943, 10.164, 16.076]]}, "structure_after_r2SCAN": {"cell_angstrom": [10.5, 10.5, 30.0], "elements": "O O Si Si Si O O O Si O O Si O O Si O Si O Si Si O O O O O Si O Si O O O O Si O Si Si O O Si O O O O Si O O O O O O Si O O Si O O O O O O Si O Si O Si Si O O O Si Si O O O O O O O Hf O O Hf O Hf O Hf Hf O Hf O Hf Hf O O Hf O O O Hf O O O O O O Hf O O Hf O O Hf O O Hf O Hf O Hf O Hf Hf Hf O Hf O Hf O O O Hf O O O O O O O O O Hf O O Hf O Ga O O O O Nb Nb O Ga O O Ga O O O O Nb O O Nb O O Ga", "tags": "111000111001100110111010000111100000001000100111101011110011111010111000221111211121221112211211222122211221112111112111122122111212121122111112111111111111111111111111", "positions_angstrom": [[4.35, 6.919, 12.065], [9.972, 0.706, 10.859], [0.749, 6.578, 11.302], [5.177, 0.056, 7.229], [10.236, 8.836, 7.615], [8.065, 0.122, 8.929], [1.316, 0.608, 12.86], [3.572, 9.287, 13.009], [5.588, 3.862, 12.528], [1.141, 4.42, 8.009], [4.697, 5.555, 6.049], [0.068, 4.112, 13.06], [6.848, 2.974, 13.044], [2.021, 5.082, 5.644], [1.091, 3.98, 6.443], [1.837, 7.686, 11.751], [5.752, 6.802, 12.85], [6.965, 6.523, 7.192], [9.162, 10.132, 10.013], [4.572, 4.146, 9.585], [0.988, 6.269, 9.732], [5.476, 10.496, 8.792], [8.044, 6.842, 9.574], [4.266, 1.364, 6.83], [8.49, 2.088, 7.2], [3.159, 6.142, 6.175], [2.283, 10.496, 5.859], [4.814, 10.167, 10.251], [0.93, 1.858, 16.604], [3.844, 2.793, 9.108], [5.471, 3.937, 10.917], [9.384, 10.019, 6.819], [2.674, 8.983, 6.373], [4.204, 9.258, 6.95], [2.622, 1.268, 6.843], [8.585, 3.684, 6.856], [8.774, 4.814, 8.036], [2.877, 6.382, 7.762], [2.805, 1.714, 9.716], [6.706, 0.15, 6.623], [2.934, 7.616, 5.491], [1.292, 8.655, 7.204], [1.621, 2.215, 10.665], [8.154, 0.487, 7.35], [1.854, 2.555, 6.264], [8.356, 9.145, 10.991], [3.251, 5.053, 9.866], [4.117, 3.526, 13.133], [2.051, 9.353, 15.623], [9.471, 7.399, 7.423], [7.954, 3.494, 14.15], [7.084, 4.106, 6.265], [7.008, 7.334, 11.927], [0.611, 1.475, 11.725], [5.939, 10.258, 11.378], [6.002, 5.28, 13.186], [10.009, 3.853, 6.01], [5.543, 4.683, 8.412], [10.054, 10.395, 15.634], [9.725, 7.038, 11.578], [8.317, 7.539, 10.993], [8.652, 2.169, 14.789], [3.374, 8.21, 11.812], [2.164, 1.002, 8.402], [7.273, 4.1, 16.99], [2.068, 5.464, 8.825], [10.295, 2.735, 12.306], [3.699, 0.768, 10.63], [3.464, 0.937, 15.212], [8.352, 6.4, 8.055], [6.032, 5.204, 6.939], [10.206, 9.215, 9.196], [9.566, 3.665, 22.701], [2.06, 10.525, 22.082], [5.444, 4.027, 19.714], [5.212, 6.772, 18.745], [5.184, 9.535, 19.65], [7.257, 8.084, 18.522], [3.502, 8.926, 22.53], [2.261, 0.326, 18.474], [7.95, 4.77, 20.726], [2.842, 1.911, 17.081], [10.144, 9.009, 24.345], [6.124, 4.119, 21.578], [2.091, 1.93, 24.007], [3.272, 1.889, 22.344], [0.718, 9.848, 17.257], [5.245, 6.111, 21.504], [9.191, 4.807, 19.192], [4.32, 3.707, 22.497], [8.877, 1.746, 22.496], [5.532, 2.101, 18.945], [10.039, 0.417, 18.615], [7.001, 5.081, 23.241], [6.149, 10.786, 21.404], [8.312, 9.759, 13.655], [9.957, 7.359, 22.46], [7.403, 8.072, 24.272], [6.128, 6.945, 23.32], [4.672, 0.96, 17.496], [10.071, 10.5, 22.206], [1.695, 3.881, 22.207], [2.172, 8.977, 24.161], [6.95, 2.314, 21.88], [2.123, 8.326, 18.082], [0.817, 7.252, 23.92], [1.914, 7.141, 22.222], [2.772, 5.489, 20.304], [8.257, 9.926, 18.73], [3.076, 6.142, 14.595], [2.083, 5.356, 24.23], [6.453, 9.542, 13.121], [2.055, 1.986, 20.647], [0.694, 7.208, 15.83], [0.61, 0.518, 20.436], [5.815, 3.508, 17.361], [8.91, 5.569, 22.462], [0.379, 8.95, 20.168], [4.346, 5.015, 18.144], [9.074, 4.518, 13.537], [1.259, 7.258, 20.133], [3.214, 5.502, 22.521], [0.702, 3.714, 23.901], [9.655, 8.658, 17.538], [8.573, 8.868, 22.867], [10.086, 1.748, 24.189], [2.714, 7.424, 16.251], [10.542, 5.37, 20.711], [9.799, 1.971, 20.751], [7.57, 10.662, 22.865], [6.156, 7.771, 20.299], [10.107, 5.539, 24.242], [2.713, 5.893, 17.459], [5.587, 8.717, 22.083], [7.604, 7.198, 21.815], [3.032, 8.43, 20.572], [4.132, 7.092, 23.582], [4.498, 0.35, 22.768], [4.673, 1.599, 20.631], [7.696, 9.398, 20.645], [1.621, 3.863, 20.13], [6.145, 0.253, 14.63], [4.776, 8.649, 16.525], [0.878, 10.598, 23.795], [0.269, 3.63, 18.688], [10.215, 3.149, 16.964], [7.895, 7.308, 15.99], [0.869, 5.22, 12.185], [7.503, 10.389, 16.841], [1.14, 3.828, 14.265], [6.257, 7.345, 16.99], [9.665, 6.778, 16.734], [5.828, 7.872, 14.036], [3.436, 9.434, 19.064], [3.952, 8.778, 10.38], [10.18, 6.483, 18.584], [2.437, 10.347, 14.082], [3.165, 3.245, 18.559], [7.078, 1.031, 19.407], [5.25, 5.909, 16.432], [8.429, 3.115, 17.635], [2.955, 4.344, 14.426], [7.278, 4.256, 15.387], [3.414, 3.638, 16.005], [8.372, 0.304, 15.219], [7.628, 5.486, 17.816], [9.921, 4.9, 16.405], [4.921, 10.462, 15.963]]}, "run_times": ["melt and quench of 2 cells with the learned potential PET-MAD, 64 runs (168 atoms): 3,096 to 5,842 s each on 4 vCPUs (AMD EPYC, Intel Xeon).", "r²SCAN relaxation, 127 runs (168 atoms): 116 to 860 s each on 16 vCPUs (AMD EPYC, Intel Xeon).", "HSE06 single point, 4 runs (168 atoms): 423 to 811 s each on 16 vCPUs (AMD EPYC, Intel Xeon)."]}